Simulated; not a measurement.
{"formula": "InAsO4", "space_group": "I4_1/amd", "property": "lattice thermal conductivity", "of": {"temperature_K": 300}, "method": {"name": "the phonons' Boltzmann equation with three-phonon, four-phonon and isotope scattering, and wave-like tunnelling between branches, on forces from r²SCAN", "program": "The DFT code, phono3py 4.13 and FourPhonon 1.3, with our own scripts for the force constants", "known_error": "In our test of r²SCAN near 300 K on 44 crystals that are bonded in three dimensions, it lay typically 13% above single crystals' measured values and 50% above polycrystals', and one in ten was off by a factor of 2."}, "notes": ["The crystal is taken as perfectly ordered, and any mixing of its elements on one kind of site, as in a solid solution, would usually lower the conductivity, and greatly if their masses differ widely.", "The conductivity is a mean over directions, for the perfect lattice as it is at 0 K, whether or not that survives to this temperature.", "The force constants were fitted to the forces in 76 randomly displaced supercells, with Born charges found by perturbation theory with r²SCAN.", "The strongest bonds set the cubic forces' share, which says little of a loosely held atom.", "The carriers' medians are weighted by the heat that each mode carries, and that of the free path needn't be the product of the other two. These medians follow whichever modes still carry the heat, so more scattering can raise them.", "Branches are counted from the lowest at each wavevector.", "The phonons' mesh has 686 wavevectors, and a listed mode's share of the heat is that of all its equivalent wavevectors together. The modes nearest Γ also stand for the longer waves that the mesh misses, so their shares, and those of the lowest frequencies, depend on the mesh.", "Tunnelling between branches is in the conductivity, and is left out of the shares of the heat and of the medians.", "Wavevectors q are in the reciprocal axes of the conventional cell.", "The remaining notes are on the crystal's structure and ground state.", "The gap in r²SCAN is typically 20 to 30% too narrow, by our tests."], "values": {"conductivity_W_per_m_K": 6.2, "conductivity_by_axis_W_per_m_K": {"a": 5.8, "b": 5.8, "c": 7.2}, "isotopically_pure_conductivity_W_per_m_K": 6.2, "conductivity_in_100_nm_grains_W_per_m_K": 4.7, "conductivity_by_axis_within_one_100_nm_grain_W_per_m_K": {"a": 4.4, "b": 4.4, "c": 5.5}, "frequency_below_which_heat_is_carried_in_100_nm_grains_cm-1": {"50%": 94, "90%": 226}, "percent_of_heat_by_the_lowest_three_branches_in_100_nm_grains": 57, "lattice_thermal_diffusivity_mm2_per_s": 2.5, "isochoric_heat_capacity_MJ_per_m3_K": 2.54, "heat_carriers": {"median_free_path_nm": 19, "median_speed_km_per_s": 3.0, "median_lifetime_ps": 5.3, "percent_of_heat_capacity_that_carries_half_the_heat": 1.7}, "frequency_below_which_heat_is_carried_cm-1": {"50%": 78, "90%": 185}, "percent_of_heat_by_frequency_cm-1": {"0 to 50": 24, "50 to 100": 39, "100 to 150": 20, "150 to 200": 9, "200 to 250": 2, "250 to 300": 2, "over 300": 4}, "percent_of_heat_by_branch": {"1": 28, "2": 19, "3": 19, "4": 5, "5": 3, "6": 5, "7 to 36": 21}, "modes_that_carry_the_most_heat": [{"branch": 1, "at": "q = (1/7, 0, 0)", "equivalent_wavevectors": 4, "frequency_cm-1": 15, "speed_km_per_s": 2.1, "lifetime_ps": 220, "percent_of_heat": 4.9}, {"branch": 3, "at": "q = (1/7, 0, 1/7)", "equivalent_wavevectors": 8, "frequency_cm-1": 72, "speed_km_per_s": 6.9, "lifetime_ps": 9.6, "percent_of_heat": 4.2}, {"branch": 3, "at": "q = (0, 0, 1/7)", "equivalent_wavevectors": 2, "frequency_cm-1": 61, "speed_km_per_s": 7.7, "lifetime_ps": 21, "percent_of_heat": 3.6}, {"branch": 3, "at": "q = (1/7, 0, 0)", "equivalent_wavevectors": 4, "frequency_cm-1": 44, "speed_km_per_s": 6.3, "lifetime_ps": 16, "percent_of_heat": 3.0}, {"branch": 1, "at": "q = (1/7, 0, 1/7)", "equivalent_wavevectors": 8, "frequency_cm-1": 30, "speed_km_per_s": 3.0, "lifetime_ps": 27, "percent_of_heat": 2.3}, {"branch": 2, "at": "q = (1/7, 0, 0)", "equivalent_wavevectors": 4, "frequency_cm-1": 23, "speed_km_per_s": 3.4, "lifetime_ps": 33, "percent_of_heat": 1.9}, {"branch": 2, "at": "q = (1/7, 0, 1/7)", "equivalent_wavevectors": 8, "frequency_cm-1": 40, "speed_km_per_s": 3.8, "lifetime_ps": 14, "percent_of_heat": 1.9}, {"branch": 3, "at": "q = (1/7, 1/7, 0)", "equivalent_wavevectors": 4, "frequency_cm-1": 53, "speed_km_per_s": 5.3, "lifetime_ps": 14, "percent_of_heat": 1.8}], "heat_capacity_weighted_anharmonic_linewidth_percent_of_frequency": 2.5, "cubic_forces_at_classical_thermal_displacements_percent_of_harmonic": 14, "four_phonon_percent_of_heat_carrying_phonons_scattering": 9, "tunnelling_percent_of_conductivity": 7}, "structure": {"origin_choice": 2, "cell": {"a": 6.836, "c": 6.202}, "sites": [["In", "4a", 0, 0.75, 0.125], ["As", "4b", 0, 0.25, 0.375], ["O", "16h", 0, 0.0659, 0.1934]], "relaxed_in": "r²SCAN", "starting_structure": "a calculated one from the Alexandria database"}, "ground_state": {"method": "r²SCAN", "program": "dft", "energy_above_hull_meV_per_atom": 36, "magnetic_order": "none"}, "notes_on_the_results": {"notes": ["The conductivity would be 10% higher without four-phonon scattering, and 1% higher in the relaxation-time approximation.", "Our own correction for the longest sound waves, which phono3py's mesh samples poorly, gives 11% of the conductivity.", "The grains' walls are taken to scatter every phonon. The conductivity in grains includes 0.46 W/(m K) of tunnelling, which was calculated again with the walls' scattering added to the modes' widths. The values by axis within one grain include tunnelling.", "Tunnelling isn't calculated again for the mean values without four-phonon scattering and with one isotope of each element, but is held at 0.46 W/(m K).", "By the fitted force constants, the lowest optical mode at Γ is 75 cm⁻¹, moving the atoms mostly perpendicular to c, with 100% of its kinetic energy on O; and the lowest mode of the waves that double the cell, at the zone-boundary point q = (0, 0, 1), is 71 cm⁻¹, moving the atoms mostly perpendicular to c, with 58% of its kinetic energy on In, 25% on As and 18% on O. A mode can be low because its atoms are heavy, so these shares needn't show which atom is held most loosely.", "A separate calculation of its harmonic spectrum, by frozen waves, found no imaginary mode at its own wavevectors.", "The remaining notes are on the crystal's structure and ground state.", "The crystal lies 36 meV per atom above another structure of this formula, one from our own calculations in space group Pbcn."]}, "run_times": {"this_property": ["Drawing of randomly displaced supercells: 1 s on 4 vCPUs (AMD EPYC).", "r²SCAN single point, 42 runs: from 10 s (48 atoms, 4 k-points) to 33 s (60 atoms, 6 k-points) on 4 vCPUs (Intel Xeon), summing to 16 min.", "r²SCAN single point, 38 runs: from 4 s (48 atoms, 12 k-points) to 20 s (60 atoms, 12 k-points) on 16 vCPUs, summing to 7.0 min.", "r²SCAN DFPT permittivity and Born charges with their ground state (12 atoms, 5×5×5 k-mesh, further k-points of its own for the field's response): 19 s on 16 vCPUs (Intel Xeon).", "phono3py and FourPhonon, phonon Boltzmann transport with three-phonon scattering and randomly sampled four-phonon processes, after a fit of force constants to given forces (12 atoms, 686 three-phonon q-points): 2.7 min on 16 vCPUs (AMD EPYC).", "Together these used 3.7 vCPU-hours."]}}